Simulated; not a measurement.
{"formula": "YInBr4", "space_group": "C2/m", "property": "relaxed structure and formation energy", "method": {"name": "r²SCAN+rVV10", "program": "dft", "known_error": "On layered crystals in our tests, it missed measured formation enthalpies by 0.08 eV per atom and volumes by 1.9% on average. Its competing phases and elements may have used any of our builds. Put on one zero, their energies agreed within 0.13 meV per atom in nine of ten, but about one magnetic run in fifty ended in another state."}, "notes": ["A learned potential took the relaxation's first steps, and DFT finished it. No distortion of lower symmetry was looked for, except any that an order of spins or orbitals brings, so the crystal may be unstable against one.", "The hull is built from a list of measured and predicted phases of these elements, in the same method. Most of those were relaxed by a learned potential and then loosely by DFT, which in a few left the potential's cell as it was.", "In our tests the cohesive energies of 22 transition metals missed by 0.4 eV per atom on average, and a compound carries its elements' errors in proportion.", "A label such as Br1 counts that element's sites, in the structure's order.", "The formation energy is relative to hcp Y (ferromagnetic in r²SCAN+rVV10, unlike the real metal; the moments lower that metal by about 40 meV per Y atom), fcc In and solid Br₂.", "Our list of phases has no other structure of this formula, so none was compared.", "The gap of a halide in r²SCAN+rVV10 is typically 25 to 35% too narrow, by our tests."], "structure": {"cell": {"a": 12.427, "b": 4.182, "c": 8.255, "beta": 104.98}, "sites": [["Y", "2a", 0, 0, 0], ["In", "2d", 0, 0.5, 0.5], ["Br", "4i", 0.1359, 0, 0.3209], ["Br", "4i", 0.3747, 0, 0.0943]], "relaxed_in": "r²SCAN+rVV10", "before_relaxation": {"source": "a calculated one from the Alexandria database", "space_group": "C2/m", "cell": {"a": 13.745, "b": 4.262, "c": 8.358, "beta": 103.11}, "sites": [["Y", "2a", 0, 0, 0], ["In", "2d", 0, 0.5, 0.5], ["Br", "4i", 0.1185, 0, 0.3148], ["Br", "4i", 0.3834, 0, 0.0916]]}}, "values": {"formation_energy_eV_per_atom": -1.626, "energy_above_hull_meV_per_atom": 53, "cohesive_energy_eV_per_atom": 3.78, "band_gap_eV": 2.34, "gap_is_direct": false, "least_direct_gap_eV": 2.37, "density_g_per_cm3": 4.19, "volume_Å3_per_atom": 34.54, "magnetic_order": "none", "dimensions_of_bonding": 2, "is_polar": false, "nearest_neighbours_Å": {"Y–Br": 2.75, "In–Br": 3.27}, "neighbours": {"Y": "6 Br (2 at 2.75 and 4 at 2.83 Å) [YBr₆ octahedron, angles 85 to 95°]", "In": "6 Br (4 at 3.27 and 2 at 3.31 Å)", "Br1": "1 Y at 2.75 Å and 2 In at 3.27 Å", "Br2": "2 Y at 2.83 Å (95° apart) and 1 In at 3.31 Å"}, "lowest_mixture_of_other_formulas": [{"formula": "YIn2Br5", "space_group": "Pnma", "share_of_atoms": 0.667, "formation_energy_eV_per_atom": -1.453, "structure_is_from": "Alexandria"}, {"formula": "YBr3", "space_group": "C2/m", "share_of_atoms": 0.333, "formation_energy_eV_per_atom": -2.13, "structure_is_from": "the Materials Project"}], "energy_above_that_mixture_meV_per_atom": 53}, "notes_on_the_results": {"notes": ["Through its 6 Br, Y shares edges with 2 Y and 4 In. Through its 6 Br, In shares edges with 4 Y and 2 In.", "The strongest bonds, judged by their lengths, form layers, and the shortest contact between those is Br–Br at 3.73 Å.", "No moments survive from a start with parallel spins.", "The band gap is indirect, from the zone-boundary point k = (0, 0, 0.5) to the zone-boundary point k = (1, 0, −0.5). The least direct gap lies at the zone-boundary point k = (1, 0, −0.5). Here k is in the reciprocal axes of the conventional cell."]}, "run_times": {"relaxation_and_ground_state": ["The learned potential PET-MAD, first guess at the structure, which DFT may not use (6 atoms): 8 s on 4 vCPUs (AMD EPYC).", "r²SCAN+rVV10 single point (6 atoms, 48 k-points, spin-polarised): 11 s on 4 vCPUs (Intel Xeon).", "r²SCAN+rVV10 relaxation (6 atoms, 48 k-points, 7 steps): 22 s on 4 vCPUs (Intel Xeon).", "r²SCAN+rVV10 relaxation (6 atoms, 200 k-points, 2 steps): 7 s on 16 vCPUs (Intel Xeon).", "r²SCAN+rVV10 single point with band energies, 2 runs (6 atoms, 60 k-points): 9 s (bands at 26 k-points) and 17 s (bands at 87 k-points) on 4 vCPUs (Intel Xeon).", "Together these used 6.3 vCPU-minutes."]}}